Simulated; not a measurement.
{"formula": "Ag8SiS6", "space_group": "Pna2_1", "property": "relaxed structure and ground state", "method": {"name": "optB86b-vdW", "program": "VASP 6.6.1", "in_general": "The crystal is relaxed with density functional theory in VASP, a plane-wave PAW code, using optB86b-vdW, a nonlocal van der Waals functional, with spin. DFT starts from a learned potential's guess (PET-MAD or PET-OMat) where that lies near the starting structure, and from the starting structure too where the guess goes far. A few collinear magnetic orders are tried wherever a moment survives, and the relaxation keeps the starting symmetry unless such an order lowers it. All this is at 0 K, for perfectly ordered crystals, without zero-point energy, spin–orbit coupling or a Hubbard U. VASP gives the energies, forces and stresses, and our own optimiser moves the atoms and the cell, with the stress corrected for the finite cutoff."}, "values": {"volume_Å3_per_atom": 19.49, "density_g_per_cm3": 6.15, "formation_energy_eV_per_atom": -0.211, "band_gap_eV": 0.66, "least_direct_gap_eV": 0.66, "magnetic_order": "none"}, "structure": {"cell": {"a": 15.01, "b": 7.407, "c": 10.516}, "sites": [["Ag", "4a", 0.0123, 0.0183, 0], ["Ag", "4a", 0.0603, 0.2371, 0.2239], ["Ag", "4a", 0.0697, 0.587, 0.8981], ["Ag", "4a", 0.0905, 0.6124, 0.582], ["Ag", "4a", 0.1349, 0.2787, 0.7538], ["Ag", "4a", 0.2208, 1.0134, 0.968], ["Ag", "4a", 0.232, 0.884, 0.5662], ["Ag", "4a", 0.242, 0.6397, 0.7806], ["Si", "4a", 0.1231, 0.7336, 0.2346], ["S", "4a", 0.0061, 0.7255, 0.117], ["S", "4a", 0.1154, 0.8447, 0.7516], ["S", "4a", 0.1227, 0.5025, 0.3588], ["S", "4a", 0.1159, 0.281, -0.0093], ["S", "4a", 0.1279, 0.9691, 0.3559], ["S", "4a", 0.2362, 0.733, 0.11]], "relaxed_in": "optB86b-vdW", "starting_structure": "a measured one from the Crystallography Open Database", "before_relaxation": {"space_group": "Pna2_1", "cell": {"a": 15.024, "b": 7.428, "c": 10.533}, "sites": [["Ag", "4a", 0.0158, 0.0078, 0], ["Ag", "4a", 0.0637, 0.2269, 0.2363], ["Ag", "4a", 0.0714, 0.5629, 0.9174], ["Ag", "4a", 0.0784, 0.5937, 0.5898], ["Ag", "4a", 0.1269, 0.2193, 0.7771], ["Ag", "4a", 0.2237, 0.9933, 0.9751], ["Ag", "4a", 0.2279, 0.8862, 0.5801], ["Ag", "4a", 0.2399, 0.6138, 0.7905], ["Si", "4a", 0.1235, 0.7294, 0.2498], ["S", "4a", 0.01, 0.7291, 0.1302], ["S", "4a", 0.114, 0.811, 0.7609], ["S", "4a", 0.1222, 0.4943, 0.3654], ["S", "4a", 0.1227, 0.2663, 0.0009], ["S", "4a", 0.1277, 0.9569, 0.3667], ["S", "4a", 0.2358, 0.7335, 0.1281]]}}, "measured": ["Measured at an unlisted temperature: a = 15.024 Å, b = 7.428 Å and c = 10.533 Å (Zeitschrift für Naturforschung B 32, 373, 1977; COD 7209375). The relaxed volume is 0.5% smaller. In the measured cell, the relaxed fractional coordinates put the farthest atom 0.47 Å from its measured place. One Ag atom's 2 nearest Ag in the measured crystal lie at a mean of 3.07 Å, and in the relaxed one the same atoms lie at a mean of 2.91 Å. Either the calculation or the measurement may be at fault, since published coordinates are often much less sure than the cell."], "notes_on_the_results": {"notes": ["Relaxed Ag₈SiS₆: space group Pna2_1, 60 atoms in the primitive cell, 19.49 Å³ per atom, 6.15 g/cm³", "Neighbours: Ag1 has 4 S (3 at 2.49 to 2.59 and 1 at 3.30 Å) and 3 Ag (1 at 2.95, 1 at 3.15 and 1 at 3.26 Å) [AgS₄, with angles of 86 to 136°; 1 more S at 3.42 Å]. Ag2 has 4 S at 2.60 to 2.72 Å and 4 Ag at 2.93 to 3.11 Å [AgS₄ tetrahedron, angles 98 to 118°]. Ag3 has 4 S at 2.55 to 2.99 Å and 3 Ag (1 at 2.89, 1 at 2.91 and 1 at 2.98 Å) [AgS₄, with angles of 82 to 145°; 1 more S at 3.52 Å]. Ag4 has 4 S (2 at 2.51 to 2.53, 1 at 2.92 and 1 at 3.34 Å, the nearest two 148° apart) and 8 Ag at 2.93 to 3.42 Å [1 more S at 3.60 Å]. Ag5 and Ag6 have 4 S (3 at 2.48 to 2.62 and 1 at 3.04 to 3.23 Å) and 4 Ag at 2.91 to 3.26 Å. Ag7 has 4 S at 2.54 to 2.78 Å and 3 Ag (1 at 2.90, 1 at 2.93 and 1 at 3.02 Å) [AgS₄, with angles of 91 to 143°]. Ag8 has 2 S at 2.45 and 2.46 Å (167° apart) and 5 Ag at 2.89 to 3.13 Å. Si has 4 S (1 at 2.14, 2 at 2.15 and 1 at 2.16 Å) [SiS₄ tetrahedron, angles 106 to 113°]. S1 and S5 have 1 Si at 2.15 to 2.16 Å and 4 Ag at 2.46 to 2.92 Å. S2 has 8 Ag at 2.45 to 3.30 Å. S3 has 1 Si at 2.15 Å and 4 Ag (3 at 2.53 to 2.62 and 1 at 2.99 Å). S4 has 7 Ag (6 at 2.49 to 2.61 and 1 at 3.34 Å). S6 has 1 Si at 2.14 Å and 3 Ag (1 at 2.48, 1 at 2.57 and 1 at 2.67 Å). The shortest Ag–Si distance is 3.65 Å.", "DFT ends in this structure both from the starting structure and from a learned potential's guess.", "Formation energy: −0.211 eV per atom, from fcc Ag (space group Fm-3m), Si (space group Fd-3m) and orthorhombic S₈ (space group Fddd).", "Magnetism: no moments survive from a start with parallel spins.", "Band gap (optB86b-vdW): 0.66 eV, direct, at Γ."]}, "run_times": {"this_calculation": ["The learned potential PET-MAD, first guess at the structure, which DFT may not use (60 atoms): 17 s on 4 vCPUs (Intel Xeon).", "VASP, optB86b-vdW single point, 5 runs (60 atoms): from 12 min (4 k-points, spin-polarised, light settings) to 53 min (32 k-points) on 32 vCPUs, summing to 2.6 h.", "The learned potential PET-OMat, finite-difference Hessian to precondition DFT's relaxation, 2 runs (60 atoms): 24 to 32 s each on 4 vCPUs (AMD EPYC).", "VASP, optB86b-vdW relaxation, 2 runs (60 atoms): 88 min (12 k-points, 7 steps) and 1.9 h (4 k-points, 11 steps) on 32 vCPUs.", "VASP, optB86b-vdW single point with band energies (60 atoms, 16 k-points, bands at 62 k-points): 2.2 h on 32 vCPUs (AMD EPYC).", "Together these used 262 vCPU-hours."]}}